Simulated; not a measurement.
{"film": "amorphous In–Ga oxide (In:Ga = 1:1)", "defect": "an oxygen vacancy", "method": "Plane-wave PAW DFT in VASP 6.6.1, with the potentials In_d, Ga_d_GW, Zn, O and H, at 450 eV, in a periodic amorphous cell of about 72 metal atoms, made self-consistent at the one k-point (¼, ¼, ¼). Each run begins with a rough one in PBEsol, which in a charged cell gives a BRMIX warning, as it starts from neutral atoms. Every run is a single point at a structure that r²SCAN relaxed in our DFT code, in a cell that a learned potential had quenched. A defect's structure is a minimum from a search about one site. It needn't be the lowest there, nor its charge the stable one. The cell has one defect for about 100 O, and a uniform background cancels any charge. Its O are matched to the perfect film's by the least movement, which also names any vacant site, and a distance from the defect is from the nearest of that site and its H. The O K edge is the absorption of X-rays by one O's 1s electron, in the dipole approximation, as the mean of three polarisations. The cell is made self-consistent, without spin, with a whole 1s electron or half of one taken from that O and from the cell, in the meta-GGA r²SCAN or LAK. With that density held, the empty levels are found at four special k-points. A line's energy is its level, plus the cost in total energy of the whole hole in the same functional, plus one constant for each method, which puts crystalline ZnO's highest peak at 537.6 eV, the median of seven published spectra, which span 1.1 eV. Lines are Gaussians, 1 eV wide at half height, and there are no vibrations or excitations of a second electron. Everything is for 528 to 548 eV. The edge is where the cross-section first reaches 0.25 Mb, the mean energy is weighted by it, and a peak is a maximum that stands out by 3% of the highest. An initial-state shift is the depth of r²SCAN's 1s level with no hole, less the mean in the perfect cell. For that, the levels of the half of the atoms that lie furthest from the defect are aligned with the perfect cell's. The O is the hydroxyl's, or at a vacancy the one within 4 Å whose level the vacancy changes most, up or down. It's compared with the O at the same site of the perfect film. A film's spectrum would be the mean over all its O. The initial-state shifts aren't corrected for the charged defect's periodic images or background. In, Ga and Zn count as bonded to O within 2.65, 2.35 and 2.5 Å, and to H within 2.45, 2.2 and 2.25, and H to O within 1.3.", "film's_making": "The film is modelled by 8 cubic, periodic and stoichiometric cells of 180 atoms, with no surface and no hydrogen of their own. A learned potential cooled each from a melt, at 10 K/ps from 1,900 to 700 K, at no pressure. r²SCAN relaxed the cells to zero pressure, though a cube keeps a shear stress of about 1 GPa, and aged them: it put a vacancy (neutral, and +2) or a proton at each O, or a hydride beside each metal atom, relaxed, undid that and relaxed again, and kept any form that was over 0.04 eV lower with no O–O or metal–metal bond. A wider search can still find lower ones. A sputtered or ALD film isn't made so, and its structure may differ.", "known_errors": "At three sites in r²SCAN with a whole hole, a 3×3×3 mesh in place of the four k-points changed the cross-section by 1% on average, and moved the edge and peaks by at most 0.1 eV, though a faint peak can come or go. No larger cell was tried, and no second code has repeated a spectrum.", "lab_check": "Six measured peaks of crystalline β-Ga₂O₃, In₂O₃ and Mg(OH)₂ were compared with our nearest ones. On the scale that we had fixed beforehand, from the highest peaks of ZnO and MgO, r²SCAN's with a whole hole were 1.0 eV off on average, or 30% of the peaks' spacing, which misses our bar of 15%. That matched different peaks of MgO, so after seeing the spectra we set the scale here on ZnO alone. On it the miss is 0.5 eV (15%) with a whole hole in either functional, which is no fresh test. Half a hole does as well on the oxides, but gives no separate first peak in the hydroxide. The heights weren't checked, and we found no measured spectrum of a film like these or of a defect.", "series": "O K edges: oxygen vacancies in amorphous In–Ga oxide (In:Ga = 1:1)", "cell": {"name": "cell 5, site 99", "atoms_with_no_defect": "In36 Ga36 O108", "side_Å": 13.21, "film's_density_g/cm³": 6.02}, "charge": "+2", "metals_about_the_vacant_site_in_the_perfect_film": "In2Ga2", "atoms_within_4_Å_of_the_defect_or_described_below,_by_their_numbers_in_this_cell,_xyz_in_Å": "the vacant site: 0.00 0.00 0.00; O 73: 0.80 1.12 -1.19; Ga 36: 1.41 -0.58 -1.35; O 100: 0.74 -1.90 -0.27; Ga 41: 0.47 1.92 0.83; O 150: -1.37 1.64 0.78; In 19: -0.65 -1.99 1.27; In 33: -2.47 0.29 -0.37; O 158: 2.03 0.99 1.31; O 131: -0.18 -0.27 2.64; O 110: -1.74 -1.03 -1.84; O 113: -2.51 -1.35 0.92; Ga 67: 1.65 -0.16 2.70; O 81: 3.12 -1.18 -1.09; O 163: 0.29 3.51 -0.29; Ga 61: 1.03 2.82 -1.86; O 170: 1.34 -1.05 -3.18; O 135: -2.52 1.84 -1.94; In 30: -1.79 3.30 -0.47; O 72: 2.61 -1.67 2.30; O 169: 0.61 3.00 2.49; O 119: -1.31 -3.77 0.02; In 34: -1.96 0.15 -3.48", "about_this_form": ["A wider search in r²SCAN has since found a lower form at this site and charge."], "O": "atom 150", "is": "the most changed O within 4 Å", "neighbours_(and_how_many_O_each_metal_has)": "Ga at 1.87 Å (5 O), In at 2.09 Å (5 O), In at 2.12 Å (5 O)", "from_the_defect_Å": 2.28, "in_the_perfect_film": "Ga at 1.93 Å (6 O), In at 2.09 Å (5 O), In at 2.12 Å (6 O)", "moved_from_there_Å": 0.53, "initial-state_shift_in_r²SCAN_eV": -0.14, "of_which_the_change_from_the_perfect_film_eV": 0.58, "absorption_in_the_perfect_film": {"cross-section_in_Mb_at_every_0.5_eV_from_528_eV": {"r²SCAN, whole hole": "0.00 0.00 0.00 0.01 0.03 0.08 0.17 0.28 0.42 0.60 0.75 0.82 0.84 0.76 0.70 0.64 0.62 0.65 0.67 0.67 0.66 0.69 0.73 0.73 0.71 0.70 0.70 0.67 0.62 0.51 0.43 0.40 0.37 0.32 0.28 0.26 0.26 0.25 0.23 0.22 0.22", "r²SCAN, half a hole": "0.00 0.00 0.00 0.02 0.06 0.12 0.20 0.30 0.43 0.60 0.78 0.82 0.76 0.82 0.84 0.75 0.73 0.74 0.73 0.70 0.71 0.77 0.83 0.86 0.87 0.89 0.95 0.98 0.84 0.65 0.58 0.55 0.47 0.39 0.35 0.32 0.31 0.29 0.26 0.26 0.27", "LAK, whole hole": "0.00 0.00 0.00 0.01 0.03 0.09 0.18 0.28 0.41 0.56 0.69 0.78 0.82 0.77 0.72 0.65 0.61 0.63 0.64 0.63 0.62 0.65 0.69 0.69 0.68 0.68 0.71 0.69 0.62 0.51 0.43 0.39 0.36 0.31 0.27 0.26 0.26 0.25 0.22 0.21 0.22"}, "peaks_in_eV_(and_Mb)": {"r²SCAN, whole hole": "533.8 (0.84), 539.2 (0.73)", "r²SCAN, half a hole": "533.3 (0.82), 534.8 (0.85), 541.3 (0.98)", "LAK, whole hole": "533.9 (0.82), 541.1 (0.71)"}, "edge_eV": {"r²SCAN, whole hole": 531.36, "r²SCAN, half a hole": 531.28, "LAK, whole hole": 531.35}, "mean_energy_eV": {"r²SCAN, whole hole": 538.35, "r²SCAN, half a hole": 538.65, "LAK, whole hole": 538.36}}, "absorption_with_the_defect": {"cross-section_in_Mb_at_every_0.5_eV_from_528_eV": {"r²SCAN, whole hole": "0.00 0.00 0.00 0.00 0.01 0.04 0.11 0.19 0.34 0.62 0.94 1.18 1.12 0.77 0.54 0.55 0.60 0.63 0.65 0.62 0.64 0.67 0.66 0.67 0.66 0.59 0.56 0.53 0.51 0.46 0.41 0.37 0.34 0.30 0.28 0.30 0.30 0.30 0.28 0.26 0.25", "r²SCAN, half a hole": "0.00 0.00 0.00 0.01 0.02 0.07 0.13 0.22 0.35 0.52 0.80 1.13 1.16 0.89 0.74 0.72 0.74 0.80 0.78 0.68 0.68 0.72 0.78 0.83 0.80 0.79 0.76 0.75 0.70 0.59 0.52 0.47 0.41 0.36 0.34 0.34 0.36 0.34 0.30 0.28 0.31", "LAK, whole hole": "0.00 0.00 0.00 0.00 0.01 0.04 0.11 0.19 0.35 0.64 0.93 1.14 1.10 0.77 0.55 0.56 0.58 0.59 0.61 0.58 0.61 0.64 0.63 0.64 0.65 0.59 0.55 0.52 0.50 0.46 0.40 0.36 0.33 0.29 0.27 0.29 0.30 0.29 0.27 0.25 0.25"}, "peaks_in_eV_(and_Mb)": {"r²SCAN, whole hole": "533.7 (1.21), 539.7 (0.67)", "r²SCAN, half a hole": "533.8 (1.20), 536.7 (0.81), 539.5 (0.83)", "LAK, whole hole": "533.7 (1.17), 539.8 (0.65)"}, "edge_eV": {"r²SCAN, whole hole": 531.74, "r²SCAN, half a hole": 531.63, "LAK, whole hole": 531.74}, "mean_energy_eV": {"r²SCAN, whole hole": 538.28, "r²SCAN, half a hole": 538.53, "LAK, whole hole": 538.24}}, "change_from_the_perfect_film_eV": {"edge": {"r²SCAN, whole hole": 0.39, "r²SCAN, half a hole": 0.34, "LAK, whole hole": 0.39}, "mean energy": {"r²SCAN, whole hole": -0.08, "r²SCAN, half a hole": -0.12, "LAK, whole hole": -0.12}}, "run_times": ["r²SCAN ground state, with core levels and field gradients, in VASP, 2 runs (179 to 180 atoms): 792 to 803 s each on 16 vCPUs (AMD EPYC, Intel Xeon).", "r²SCAN single point with a core hole, and its absorption at that density, in VASP, 2 runs (179 to 180 atoms): 2,439 to 3,101 s each on 16 vCPUs (Intel Xeon).", "r²SCAN single point with half a core hole, and its absorption at that density, in VASP, 2 runs (179 to 180 atoms): 3,193 to 3,746 s each on 16 vCPUs (AMD EPYC).", "LAK single point with a core hole, and its absorption at that density, in VASP, 2 runs (179 to 180 atoms): 1,920 to 2,595 s each on 16 vCPUs (AMD EPYC).", "LAK ground state, with core levels and field gradients, in VASP, 2 runs (179 to 180 atoms): 625 to 1,027 s each on 16 vCPUs (AMD EPYC)."]}